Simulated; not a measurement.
{"formula": "V5CrRu6", "space_group": "Cmmm", "property": "relaxed structure and formation energy", "method": {"name": "r²SCAN", "program": "dft", "known_error": "On magnetic metals in our tests, it missed measured formation enthalpies by 0.08 eV per atom and volumes by 2% on average. Its competing phases and elements may have used any of our builds. Put on one zero, their energies agreed within 0.13 meV per atom in nine of ten, but about one magnetic run in fifty ended in another state."}, "notes": ["A learned potential took the relaxation's first steps, and DFT finished it. No distortion of lower symmetry was looked for, except any that an order of spins or orbitals brings, so the crystal may be unstable against one.", "The hull is built from a list of measured and predicted phases of these elements, in the same method. Most of those were relaxed by a learned potential and then loosely by DFT, which in a few left the potential's cell as it was.", "In our tests the cohesive energies of 22 transition metals missed by 0.4 eV per atom on average, and a compound carries its elements' errors in proportion.", "The states at the Fermi level are averaged over about 0.1 eV.", "A label such as V1 counts that element's sites, in the structure's order.", "The formation energy is relative to bcc V, antiferromagnetic bcc Cr and hcp Ru.", "Our list of phases has no other structure of this formula, so none was compared.", "r²SCAN puts the magnetic metals Cr, Fe and Co too low in energy beside many of their compounds, so one that has been made can seem unstable, most of all where that element is among its competing phases. In our tests, the formation energies of CoSb, Co₂P, Zr₂Co, HfCo₂, FeGe, FeSi and Cr₃Si lay about 0.1 to 0.2 eV per atom above measured ones, but those of Pt's alloys with Cr or Fe (CrPt₃, FePt, FePt₃ and Fe₃Pt) lay about as far below.", "r²SCAN can give a metal moments that are too large, or that the real one lacks, and can choose the wrong order."], "values": {"formation_energy_eV_per_atom": -0.261, "energy_above_hull_meV_per_atom": 27, "cohesive_energy_eV_per_atom": 5.65, "band_gap_eV": 0.0, "states_at_fermi_level_per_eV_per_atom": 0.83, "unenhanced_sommerfeld_coefficient_mJ_per_K2_per_mol_of_atoms": 1.96, "density_g_per_cm3": 9.4, "volume_Å3_per_atom": 13.44, "magnetic_order": "ferromagnetic", "kind_of_order_is_decided_in_this_method": true, "net_moment_μB_per_formula_unit": 5.93, "dimensions_of_bonding": 3, "is_polar": false, "nearest_neighbours_Å": {"V–Ru": 2.55, "Cr–Ru": 2.62}, "neighbours": {"V1": "8 Ru (4 at 2.58 and 4 at 2.63 Å), 4 V at 2.99 Å and 2 Cr at 2.99 Å", "V2": "8 Ru (4 at 2.56 and 4 at 2.60 Å) and 6 V (4 at 2.99 and 2 at 3.01 Å)", "V3": "8 Ru (2 at 2.55, 4 at 2.60 and 2 at 2.61 Å), 2 Cr at 2.95 Å and 4 V (2 at 2.99 and 2 at 3.09 Å)", "Cr": "8 Ru (4 at 2.62 and 4 at 2.63 Å) and 6 V (4 at 2.95 and 2 at 2.99 Å)", "Ru1": "6 V (2 at 2.55, 2 at 2.56 and 2 at 2.58 Å), 2 Cr at 2.62 Å and 6 Ru (1 at 2.93, 4 at 3.03 and 1 at 3.06 Å)", "Ru2": "7 V at 2.56 to 2.63 Å, 1 Cr at 2.63 Å and 6 Ru at 2.93 to 3.03 Å"}, "lowest_mixture_of_other_formulas": [{"formula": "V3Ru5", "space_group": "Pbam", "share_of_atoms": 0.625, "formation_energy_eV_per_atom": -0.29, "structure_is_by_analogy": true}, {"formula": "V5Ru3", "space_group": "Cmmm", "share_of_atoms": 0.292, "formation_energy_eV_per_atom": -0.367, "structure_is_from": "Alexandria"}, {"formula": "Cr", "share_of_atoms": 0.083}], "energy_above_that_mixture_meV_per_atom": 27}, "structure": {"cell": {"a": 4.249, "b": 12.683, "c": 5.984}, "sites": [["V", "2a", 0, 0, 0], ["V", "4i", 0, 0.334, 0], ["V", "4j", 0, 0.3387, 0.5], ["Cr", "2d", 0, 0, 0.5], ["Ru", "4l", 0, 0.5, 0.2447], ["Ru", "8n", 0, 0.1704, 0.2495]], "relaxed_in": "r²SCAN", "before_relaxation": {"source": "a calculated one from the Alexandria database", "space_group": "Cmmm", "cell": {"a": 4.278, "b": 12.776, "c": 6.002}, "sites": [["V", "2a", 0, 0, 0], ["V", "4i", 0, 0.3345, 0], ["V", "4j", 0, 0.3397, 0.5], ["Cr", "2d", 0, 0, 0.5], ["Ru", "4l", 0, 0.5, 0.2459], ["Ru", "8n", 0, 0.1707, 0.2512]]}}, "run_times": {"relaxation_and_ground_state": ["The learned potential PET-OMat, first guess at the structure, which DFT may not use (12 atoms): 7 s on 4 vCPUs (Intel Xeon).", "r²SCAN single point, 2 runs (12 atoms): 12 s (72 k-points, spin-polarised) and 19 s (270 k-points, light settings) on 4 vCPUs (Intel Xeon).", "r²SCAN single point, 15 runs (spin-polarised): from 6 s (12 atoms, 320 k-points, light settings) to 1.9 min (48 atoms, 140 k-points) on 16 vCPUs, summing to 8.4 min.", "r²SCAN relaxation, 3 runs (spin-polarised): from 15 s (12 atoms, 270 k-points, 5 steps) to 86 s (48 atoms, 70 k-points, 6 steps) on 16 vCPUs (AMD EPYC), summing to 2.2 min.", "r²SCAN single point with band energies (12 atoms, 540 k-points, bands at 220 k-points, spin-polarised): 27 s on 16 vCPUs (AMD EPYC).", "Together these used 3.0 vCPU-hours."]}}